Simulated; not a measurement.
{"formula": "Ti2Fe2Cu2GaAl", "space_group": "P-4m2", "property": "altermagnetism and spin splitting", "method": {"name": "r²SCAN", "program": "dft", "known_error": "Its classing of a given order agreed with a second analysis for all 137 antiferromagnets in our tests, so it is as sure as the calculated order and structure."}, "notes": ["The remaining notes are on the crystal's structure and ground state.", "r²SCAN puts the magnetic metals Cr, Fe and Co too low in energy beside many of their compounds, so one that has been made can seem unstable, most of all where that element is among its competing phases.", "r²SCAN can give a metal moments that are too large, or that the real one lacks, and can choose the wrong order."], "caution": "Some of these results are doubtful; see the notes after them.", "structure": {"cell": {"a": 4.206, "c": 5.943}, "sites": [["Ti", "1a", 0, 0, 0], ["Ti", "1c", 0.5, 0.5, 0.5], ["Fe", "2g", 0, 0.5, 0.2502], ["Cu", "2g", 0, 0.5, 0.7484], ["Ga", "1b", 0.5, 0.5, 0], ["Al", "1d", 0, 0, 0.5]], "relaxed_in": "r²SCAN", "starting_structure": "a calculated one from the Open Quantum Materials Database"}, "values": {"is_altermagnet": false, "largest_spin_moment_within_a_sphere_μB": 1.93, "best_other_order_less_best_altermagnet_meV_per_magnetic_atom": -1.3}, "ground_state": {"method": "r²SCAN", "program": "dft", "energy_above_hull_meV_per_atom": 60, "magnetic_order": "antiferromagnetic"}, "notes_on_the_results": {"notes": ["In the calculated order, spins are opposed in 2/3 of the Fe–Fe pairs at 4.20 Å and in none at 5.95 Å. The real crystal's pattern can be another.", "It isn't an altermagnet, since a translation takes one spin's atoms to the other's, which makes the two spins' bands the same at every k-point. Of the orders that were searched, the best altermagnet lies within 4 meV per Fe of it, which is too close to rank. That compares the best order of each sort on the structure and k-points of the search's rougher runs, and so leaves out what each gains by relaxing. The two oppose about the same shares of the near pairs of spins, so a list of orders by those shares may show them as one."]}}